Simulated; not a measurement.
{"material": "NiAl(110) on Ta₂B(101) (CuAl₂ structure)", "family": "metal films on borides", "design": {"metal": "NiAl(110)", "substrate": "Ta2B(101)"}, "interface": "NiAl(110) on Ta₂B(101) (CuAl₂ structure)", "metal_structure": "caesium chloride", "model": "A clean film on a clean face, at 0 K. It is strained to a common cell with at least six of its atoms to a layer, and never to a smaller one or a multiple of that, even where the two lattices match, so it usually meets the face at many different sites. The work of adhesion is the work to part them, or twice the metal's surface energy if that is less. The contact angle follows from it by the Young–Dupré equation.", "method": "r²SCAN+rVV10 with PAW at 450 eV, in the DFT code. The learned potential PET-MAD searched for the face's reconstruction and the film's placing, and DFT relaxed the lowest that it found, with the ceramic's lower half held and the film's outer layers rigid. There is no dipole correction. Each material's crystal and surface energy, and an insulator's band edges, were calculated once beforehand, and aren't among this design's timed runs.", "check_against_measurements": {"summary": "The work of adhesion was compared with published wetting, mostly read at second hand (Samsonov 1973, Passerone 2006 and 2007, and others). Nearly all is of liquid drops, whose works were divided by 0.78, the median ratio of the liquids' measured tensions to the calculated surface energies. On 18 pairs, changes were 1.21 J/m² off, against 1.36 for predicting none. All 18 were calculated to wet fully, though 13 were measured at over 90°, perhaps on oxidised faces. Each value is then twice the metal's surface energy, whatever the substrate. With one disputed pair, Cu on TiB₂, the method is no better than predicting no change. The height is unchecked. Those pairs are all on TiB₂, ZrB₂ and HfB₂, so the other borides are unchecked, as are films of Sb, Bi and compounds.", "properties": {"work of adhesion": {"bar": "missed, with an error in a change of 1.21 J/m² where at most 0.45 was allowed, and 55% of signs right where 80% were needed", "least_change_taken_as_resolved": "1.3 J/m²"}}}, "known_limit": "The work to part is the strained film's, while the metal's surface energy is the unstrained one. The contact angle, the cap on the work of adhesion and any interface energy therefore mix the two, and may be biased where the strain changes the film's area by over 5%, as it does in this cell. The size of that bias wasn't calculated.", "warnings": ["The film is perfectly ordered, and none of its elements is let gather at a face. Its contact angle is only formal."], "caution": "Some of these results are doubtful; see the notes after them.", "work_of_adhesion_J_per_m2": 3.99, "work_to_part_J_per_m2": 3.99, "work_to_part_before_sides_relax_J_per_m2": 5.41, "work_to_part_by_PET_MAD_J_per_m2": 3.42, "given_back_as_sides_relax_J_per_m2": {"film": 1.29, "ceramic": 0.13}, "contact_angle_degrees": 6, "metal_surface_energy_J_per_m2": 2.0, "ceramic_surface_energy_mean_of_both_faces_J_per_m2": 3.65, "first_layer_above_highest_ceramic_atom_angstrom": 1.81, "first_layer_to_nearest_ceramic_atom": {"Al–Ta": {"least_angstrom": 2.54, "mean_angstrom": 2.73, "film_atoms": 6, "film_atoms_near_the_least": 6, "near_means_within_angstrom": 0.35}, "Al–B": {"least_angstrom": 2.32, "mean_angstrom": 3.11, "film_atoms": 6, "film_atoms_near_the_least": 1, "near_means_within_angstrom": 0.35}, "Ni–Ta": {"least_angstrom": 2.47, "mean_angstrom": 2.6, "film_atoms": 6, "film_atoms_near_the_least": 6, "near_means_within_angstrom": 0.35}, "Ni–B": {"least_angstrom": 2.07, "mean_angstrom": 2.78, "film_atoms": 6, "film_atoms_near_the_least": 3, "near_means_within_angstrom": 0.35}}, "in_the_top_angstrom_of_a_cell_of_the_bare_face": "2 Ta and 1 B", "area_angstrom2": 65.3, "film_principal_strains": [0.0106, -0.0666], "angle_as_laid_between_film_shortest_in_plane_bond_and_face_shortest_repeat_degrees": 0.0, "k_mesh": [5, 2, 1], "crystals": ["Ta₂B is indexed in I4/mcm, with a = 5.775 Å, c = 4.853 Å, as DFT relaxed it. It started from the Crystallography Open Database's entry 1511330, which PET-MAD relaxed first.", "NiAl is indexed in Pm-3m, with a = 2.857 Å, as DFT relaxed it. It started from the Crystallography Open Database's entry 9008802, which PET-MAD relaxed first."], "structure_relaxed_by_PET_MAD": {"cell_angstrom": [[4.75, 0.0, 0.0], [1.032, 13.757, 0.0], [0.0, 0.0, 29.133]], "elements": ["Ta", "Ta", "Ta", "B", "B", "B", "Ta", "Ta", "Ta", "Ta", "Ta", "Ta", "B", "B", "B", "Ta", "Ta", "Ta", "Ta", "Ta", "Ta", "B", "B", "B", "Ta", "Ta", "Ta", "Ta", "Ta", "Ta", "B", "B", "B", "Ta", "Ta", "Ta", "Ta", "Ta", "Ta", "B", "B", "B", "Ta", "Ta", "Ta", "Ta", "Ta", "Ta", "B", "B", "B", "Ta", "Ta", "Ta", "Al", "Al", "Al", "Al", "Al", "Al", "Ni", "Ni", "Ni", "Ni", "Ni", "Ni", "Al", "Al", "Al", "Al", "Al", "Al", "Ni", "Ni", "Ni", "Ni", "Ni", "Ni", "Al", "Al", "Al", "Al", "Al", "Al", "Ni", "Ni", "Ni", "Ni", "Ni", "Ni", "Al", "Al", "Al", "Al", "Al", "Al", "Ni", "Ni", "Ni", "Ni", "Ni", "Ni"], "positions_angstrom": [[2.738, 3.954, 5.5], [1.499, 8.539, 5.5], [5.01, 13.125, 5.5], [0.295, 3.438, 5.976], [3.806, 8.023, 5.976], [2.567, 12.609, 5.976], [1.56, 1.172, 6.018], [5.071, 5.758, 6.018], [3.832, 10.343, 6.018], [3.934, 1.755, 7.234], [2.695, 6.34, 7.234], [1.456, 10.926, 7.234], [4.07, 4.171, 7.446], [2.831, 8.757, 7.446], [1.592, 13.342, 7.446], [1.626, 3.683, 7.908], [5.137, 8.269, 7.908], [3.898, 12.854, 7.908], [1.497, 1.217, 9.08], [5.008, 5.802, 9.08], [3.769, 10.388, 9.08], [3.834, 0.708, 9.565], [2.595, 5.293, 9.565], [1.355, 9.879, 9.565], [3.889, 3.084, 9.727], [2.649, 7.669, 9.727], [1.41, 12.255, 9.727], [1.489, 3.623, 11.02], [4.991, 8.213, 10.996], [3.754, 12.809, 11.022], [2.813, 1.451, 11.124], [1.58, 6.022, 11.087], [5.084, 10.62, 11.097], [0.374, 0.981, 11.66], [3.891, 5.549, 11.64], [2.645, 10.148, 11.622], [3.753, 3.104, 12.841], [2.476, 7.67, 12.766], [1.252, 12.272, 12.812], [1.309, 2.617, 13.392], [4.784, 7.191, 13.323], [3.555, 11.778, 13.333], [2.638, 0.453, 13.49], [1.427, 5.05, 13.418], [4.908, 9.62, 13.408], [0.214, 1.014, 14.876], [3.8, 5.611, 14.882], [2.511, 10.137, 14.702], [0.352, 3.414, 14.833], [3.769, 7.962, 14.666], [2.567, 12.497, 14.803], [2.672, 2.832, 15.341], [1.343, 7.452, 15.253], [4.934, 11.889, 15.253], [4.726, 11.28, 17.716], [6.275, 9.153, 17.42], [8.192, 13.862, 16.494], [5.076, 18.157, 17.43], [6.724, 15.997, 17.397], [8.534, 20.458, 17.472], [7.197, 11.54, 16.92], [3.957, 8.919, 16.484], [5.758, 13.609, 17.418], [7.184, 18.658, 16.124], [4.402, 15.784, 17.629], [6.12, 20.486, 17.504], [6.482, 12.429, 19.445], [7.814, 10.147, 19.511], [5.044, 14.672, 19.585], [6.929, 19.286, 19.465], [8.313, 17.016, 19.529], [5.464, 21.646, 19.477], [5.455, 10.117, 19.631], [7.827, 21.609, 19.556], [4.075, 12.424, 19.625], [5.93, 17.007, 19.529], [7.417, 14.709, 19.449], [4.567, 19.351, 19.553], [4.747, 11.284, 21.613], [6.159, 8.991, 21.613], [8.086, 13.576, 21.613], [5.263, 18.162, 21.613], [6.675, 15.869, 21.613], [8.602, 20.455, 21.613], [7.122, 11.284, 21.613], [3.784, 8.991, 21.613], [5.711, 13.576, 21.613], [7.638, 18.162, 21.613], [4.3, 15.869, 21.613], [6.227, 20.455, 21.613], [6.417, 12.43, 23.633], [7.828, 10.137, 23.633], [5.005, 14.723, 23.633], [6.933, 19.308, 23.633], [8.344, 17.016, 23.633], [5.522, 21.601, 23.633], [5.453, 10.137, 23.633], [7.896, 21.601, 23.633], [4.042, 12.43, 23.633], [5.969, 17.016, 23.633], [7.38, 14.723, 23.633], [4.558, 19.308, 23.633]]}, "structure_relaxed_by_DFT": {"cell_angstrom": [[4.75, 0.0, 0.0], [1.032, 13.757, 0.0], [0.0, 0.0, 29.133]], "elements": ["Ta", "Ta", "Ta", "B", "B", "B", "Ta", "Ta", "Ta", "Ta", "Ta", "Ta", "B", "B", "B", "Ta", "Ta", "Ta", "Ta", "Ta", "Ta", "B", "B", "B", "Ta", "Ta", "Ta", "Ta", "Ta", "Ta", "B", "B", "B", "Ta", "Ta", "Ta", "Ta", "Ta", "Ta", "B", "B", "B", "Ta", "Ta", "Ta", "Ta", "Ta", "Ta", "B", "B", "B", "Ta", "Ta", "Ta", "Al", "Al", "Al", "Al", "Al", "Al", "Ni", "Ni", "Ni", "Ni", "Ni", "Ni", "Al", "Al", "Al", "Al", "Al", "Al", "Ni", "Ni", "Ni", "Ni", "Ni", "Ni", "Al", "Al", "Al", "Al", "Al", "Al", "Ni", "Ni", "Ni", "Ni", "Ni", "Ni", "Al", "Al", "Al", "Al", "Al", "Al", "Ni", "Ni", "Ni", "Ni", "Ni", "Ni"], "positions_angstrom": [[2.738, 3.954, 5.5], [1.499, 8.539, 5.5], [5.01, 13.125, 5.5], [0.295, 3.438, 5.976], [3.806, 8.023, 5.976], [2.567, 12.609, 5.976], [1.56, 1.172, 6.018], [5.071, 5.758, 6.018], [3.832, 10.343, 6.018], [3.934, 1.755, 7.234], [2.695, 6.34, 7.234], [1.456, 10.926, 7.234], [4.07, 4.171, 7.446], [2.831, 8.757, 7.446], [1.592, 13.342, 7.446], [1.626, 3.683, 7.908], [5.137, 8.269, 7.908], [3.898, 12.854, 7.908], [1.497, 1.217, 9.08], [5.008, 5.802, 9.08], [3.769, 10.388, 9.08], [3.834, 0.708, 9.565], [2.595, 5.293, 9.565], [1.355, 9.879, 9.565], [3.889, 3.084, 9.727], [2.649, 7.669, 9.727], [1.41, 12.255, 9.727], [1.494, 3.632, 10.992], [4.993, 8.227, 10.979], [3.756, 12.819, 10.996], [2.792, 1.47, 11.14], [1.555, 6.038, 11.105], [5.057, 10.639, 11.115], [0.358, 0.967, 11.635], [3.872, 5.537, 11.62], [2.62, 10.134, 11.604], [3.799, 3.095, 12.82], [2.506, 7.66, 12.751], [1.281, 12.267, 12.793], [1.345, 2.583, 13.342], [4.797, 7.169, 13.274], [3.567, 11.75, 13.272], [2.656, 0.409, 13.455], [1.452, 5.006, 13.403], [4.915, 9.595, 13.39], [0.228, 0.976, 14.806], [3.818, 5.585, 14.81], [2.523, 10.121, 14.672], [0.386, 3.386, 14.839], [3.764, 7.944, 14.654], [2.58, 12.482, 14.786], [2.72, 2.798, 15.296], [1.353, 7.433, 15.214], [4.956, 11.873, 15.2], [4.735, 11.271, 17.656], [6.281, 9.162, 17.364], [8.188, 13.86, 16.438], [5.079, 18.164, 17.363], [6.686, 16.012, 17.283], [8.572, 20.478, 17.415], [7.206, 11.564, 16.842], [3.956, 8.896, 16.48], [5.736, 13.63, 17.35], [7.217, 18.647, 16.095], [4.356, 15.782, 17.566], [6.157, 20.466, 17.434], [6.466, 12.442, 19.348], [7.806, 10.159, 19.405], [5.04, 14.687, 19.506], [6.939, 19.29, 19.376], [8.299, 17.021, 19.443], [5.465, 21.666, 19.355], [5.446, 10.126, 19.586], [7.827, 21.612, 19.487], [4.056, 12.451, 19.534], [5.918, 17.008, 19.441], [7.407, 14.714, 19.328], [4.581, 19.365, 19.49], [4.747, 11.297, 21.524], [6.158, 9.004, 21.524], [8.086, 13.59, 21.524], [5.263, 18.175, 21.524], [6.674, 15.882, 21.524], [8.602, 20.468, 21.524], [7.122, 11.297, 21.524], [3.783, 9.004, 21.524], [5.711, 13.59, 21.524], [7.638, 18.175, 21.524], [4.3, 15.882, 21.524], [6.227, 20.468, 21.524], [6.416, 12.443, 23.544], [7.828, 10.15, 23.544], [5.005, 14.736, 23.544], [6.932, 19.322, 23.544], [8.344, 17.029, 23.544], [5.521, 21.614, 23.544], [5.453, 10.15, 23.544], [7.896, 21.614, 23.544], [4.041, 12.443, 23.544], [5.969, 17.029, 23.544], [7.38, 14.736, 23.544], [4.558, 19.322, 23.544]]}, "notes_on_the_results": {"warnings": ["The first layer has been pulled out of shape. For 1 of its 6 Ni, the nearest atom of the film's other layers is 3.35 Å away, against 2.43 Å as it was laid. Parting the film just behind that layer wasn't calculated.", "In every placing that PET-MAD tried, some atom left its layer, so this interface is not abrupt."]}, "run_times": ["search of a film's placings with PET-MAD (102 atoms): 139 s on 16 vCPUs (AMD EPYC).", "r²SCAN+rVV10 relaxation of a slab, 5 runs (48 to 102 atoms): 43 to 695 s each on 16 vCPUs (AMD EPYC, Intel Xeon)."]}